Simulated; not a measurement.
{"material": "amorphous SiO₂/largely crystalline HfO₂ with an oxide layer of 75% Al and 25% Te", "family": "dipole layers between amorphous silica and largely crystalline hafnia", "design": {"dopant": "Al", "codopant": "Te", "share": 25}, "added_cations_1e14_per_cm2": {"Al": 5.44, "Te": 1.81}, "method": "Learned potentials made this structure. NEP89 quenched the two films, and PET-MAD relaxed them, and then, with every mass set to 25 u, melted the middle of the stack at 5000 K, held it at 3200 K for 4.5 ps, cooled it to 1400 K in 9 ps and then to 100 K, and relaxed it. r²SCAN at 500 eV (PAW, Γ point, dipole correction) then relaxed it for up to 12 steps, towards 0.12 eV/Å. Atoms tagged 0 stayed where the potentials put them, and those tagged 2 moved as one body. The undoped stacks' and crystalline oxides' values were calculated beforehand in the DFT code, with the same PAW files. A threshold shift is the vacuum step of a blank, which is the same stack with a layer of HfO₂, less this stack's.", "check_against_measurements": "This method missed its check: for six elements, differences between mean shifts were 0.32 V off, where 0.25 was allowed and predicting no change gives 0.44. That supports a large change's direction, and not its size. The other quantities are unchecked. Measured with Al alone, in other stacks: +40 mV for each 10¹⁴/cm² (Suarez-Segovia et al., IEEE Electron Device Letters), and +0.12 V for 0.56 nm of its oxide (Zheng et al., IEEE Transactions on Electron Devices, 2022). No measured shift was compared for Te.", "limits": "There is no silicon channel, gate metal or fixed charge, and the layer was put at the interface by hand. The potentials have no explicit long-range electrostatics. PET-MAD's energies favour large dipoles more than r²SCAN's do, so it probably exaggerates differences between layers. The slab's free faces can set its gap. The melt's height is fixed by an assumed volume for each oxide, which the added thickness mostly repeats.", "note": "This is one small glass. Its step scatters from glass to glass by 0.6 to 1.2 V, depending on the layer, so only the mean of many is a prediction. A state's shares are as the DFT code divides it among the atoms, and another division would give other shares.", "zero_of_the_shifts": "The blank only adds HfO₂ to HfO₂, which should shift nothing, yet its vacuum step lies 0.26 ± 0.05 V from that of the stack with no layer, for an unknown cause. So the zero of these shifts is unsure by about that much, and those from the blank were mostly more negative than the measured ones. This layer's mean shift is negative from the blank and positive from the stack with no layer, so the calculation doesn't show which way it moves a threshold.", "threshold_shift_of_all_cells_V": {"mean": -0.056, "standard_error": 0.079, "cells": 127, "mean_from_the_stack_with_no_layer": 0.21}, "r2SCAN": {"vacuum_step_hafnia_less_silica_eV": -1.839, "slab_gap_eV": 4.003, "highest_filled_state_shares": {"Si": 0.01, "O": 0.95, "Hf": 0.02, "Te": 0.0, "Al": 0.02}, "lowest_empty_state_shares": {"Si": 0.01, "O": 0.41, "Hf": 0.06, "Te": 0.52, "Al": 0.01}, "threshold_shift_V": -0.002, "largest_force_left_eV_per_angstrom": 0.118, "dopants": {"Al": {"effective_coordination_number": 4.05, "oxygen_bond_angstrom": 1.782, "share_of_its_oxygens_on_Si": 0.29, "share_of_its_oxygens_on_Hf": 0.71}, "Te": {"effective_coordination_number": 3.06, "oxygen_bond_angstrom": 1.896, "share_of_its_oxygens_on_Si": 0.0, "share_of_its_oxygens_on_Hf": 0.6}}, "Si_O_Si_bridges": 43, "oxygens_on_one_Si": 10, "O_O_bonds": 0}, "structure_from_the_learned_potentials": {"cell_angstrom": [10.5, 10.5, 29.0], "elements": "Si O O O O Si Si O O O Si O Si O O Si Si O Si Si O O O O O O O Si O O Si O O O O O O O Si O Si Si O O Si O Si O O O O Si O O O O Si O O O Si O O Si O O Si O O Si Si Si O O O O Hf O O Hf Hf O O O O O Hf O O O O O Hf O O O Hf O O O O O O Hf O O Hf Hf Hf O O O O O Hf O O Hf Hf Hf O O Hf O O Hf O O O O Hf Hf O O Hf O Hf O Hf Hf O Hf Hf O Te O O O O O O Al Al Te Al O O O Al O O O Al Al O", "tags": "111110100100100011010101010011010011110010011010100100100001111001011011112111211211121112121122212211112122121221111112222221212122112222122222111111111111111111111", "positions_angstrom": [[9.193, 4.654, 11.688], [5.093, 7.021, 14.996], [2.67, 8.639, 10.94], [8.099, 9.746, 12.496], [1.948, 5.079, 18.022], [1.683, 9.349, 5.984], [9.1, 7.021, 9.634], [3.358, 4.165, 8.58], [4.925, 0.256, 5.742], [8.621, 8.498, 10.154], [9.61, 0.079, 6.169], [5.833, 0.377, 8.209], [2.743, 1.882, 12.673], [0.012, 7.313, 8.861], [5.95, 8.423, 5.412], [5.747, 9.278, 8.479], [8.044, 2.164, 10.082], [1.757, 2.757, 11.722], [7.364, 8.308, 6.257], [5.045, 1.722, 10.909], [2.105, 6.207, 7.828], [2.771, 4.921, 12.765], [8.967, 1.576, 5.991], [8.918, 3.373, 10.728], [4.511, 8.769, 7.533], [5.276, 8.643, 9.911], [7.072, 8.589, 7.84], [4.584, 9.181, 5.939], [8.685, 0.712, 10.513], [2.297, 0.32, 12.317], [1.116, 0.447, 8.289], [4.268, 2.272, 12.244], [8.209, 4.13, 6.681], [3.106, 8.949, 5.261], [6.986, 7.02, 13.222], [6.466, 2.448, 10.468], [5.574, 0.267, 11.365], [5.751, 9.35, 13.979], [8.014, 2.541, 6.913], [8.266, 6.064, 8.581], [5.596, 7.752, 13.605], [0.682, 6.831, 7.456], [0.907, 7.991, 6.378], [0.08, 9.485, 11.638], [5.721, 0.212, 15.163], [1.533, 2.036, 8.274], [9.0, 9.734, 11.166], [8.243, 2.182, 8.485], [1.62, 5.033, 10.294], [2.145, 10.183, 7.296], [6.48, 2.259, 6.505], [1.625, 9.85, 11.197], [10.131, 0.107, 7.726], [10.202, 5.732, 6.8], [7.91, 5.747, 15.273], [7.892, 6.78, 6.087], [8.597, 5.654, 7.031], [3.987, 2.076, 7.314], [8.492, 9.428, 5.849], [9.158, 6.082, 10.931], [1.618, 4.376, 11.803], [3.747, 6.492, 9.916], [5.751, 4.761, 13.938], [5.31, 1.259, 6.946], [0.48, 10.253, 5.29], [3.846, 1.855, 9.79], [3.064, 2.584, 8.512], [1.351, 0.036, 9.79], [4.619, 7.607, 12.304], [2.675, 5.5, 9.147], [4.093, 7.855, 10.746], [7.168, 5.483, 13.832], [0.255, 2.722, 19.288], [10.027, 8.541, 15.411], [1.902, 9.281, 21.925], [8.734, 0.854, 17.815], [3.822, 5.148, 14.433], [3.76, 5.358, 19.892], [8.9, 9.281, 21.924], [3.569, 9.225, 18.537], [1.895, 1.466, 19.468], [3.652, 8.955, 23.738], [4.81, 7.767, 17.798], [1.46, 0.098, 15.819], [7.055, 2.722, 20.118], [1.898, 1.308, 21.724], [1.955, 6.561, 19.634], [5.332, 10.336, 18.405], [3.827, 4.093, 16.075], [5.401, 4.029, 21.924], [0.339, 7.945, 19.971], [8.902, 4.033, 21.927], [5.395, 6.737, 19.585], [6.332, 1.193, 14.04], [3.651, 1.262, 23.678], [0.15, 6.514, 23.688], [3.653, 10.394, 22.207], [5.825, 5.484, 17.864], [7.151, 6.513, 23.683], [1.902, 4.033, 21.922], [10.469, 0.25, 20.067], [7.346, 0.214, 19.946], [3.586, 0.149, 20.104], [5.365, 1.481, 19.647], [0.154, 3.703, 23.737], [3.609, 7.919, 20.017], [5.401, 7.808, 23.314], [0.15, 10.396, 22.208], [7.282, 9.62, 18.077], [7.15, 3.703, 23.739], [0.118, 5.423, 19.969], [0.15, 8.956, 23.737], [8.899, 1.309, 21.727], [3.559, 2.624, 19.754], [3.732, 3.834, 18.021], [6.839, 10.488, 16.285], [7.209, 7.914, 16.758], [8.828, 1.796, 19.69], [8.923, 7.102, 19.713], [8.9, 7.809, 23.314], [8.902, 6.56, 21.73], [3.652, 6.513, 23.686], [5.4, 2.557, 23.313], [5.399, 1.308, 21.727], [0.151, 1.263, 23.68], [10.309, 4.424, 18.046], [7.149, 8.954, 23.738], [9.26, 8.714, 18.205], [5.399, 6.556, 21.73], [7.065, 8.004, 19.531], [8.901, 2.558, 23.313], [1.9, 7.81, 23.317], [8.112, 4.621, 12.869], [7.068, 5.42, 20.09], [0.151, 5.148, 22.214], [5.402, 9.279, 21.921], [3.652, 5.146, 22.212], [7.152, 1.262, 23.684], [8.994, 7.049, 16.312], [7.152, 5.145, 22.212], [1.9, 6.56, 21.733], [1.901, 2.558, 23.309], [7.152, 10.396, 22.21], [3.651, 3.704, 23.737], [0.205, 10.073, 14.56], [0.141, 5.855, 16.466], [8.855, 5.993, 18.096], [8.436, 3.468, 18.23], [2.029, 7.67, 17.888], [2.609, 6.473, 15.218], [9.32, 0.811, 14.997], [6.859, 4.092, 18.846], [1.789, 6.393, 16.673], [8.622, 2.089, 16.289], [2.755, 1.364, 15.816], [4.246, 0.405, 15.744], [10.254, 2.988, 16.482], [2.556, 2.136, 14.25], [5.794, 6.873, 16.652], [5.575, 2.945, 18.188], [1.738, 10.185, 18.401], [2.629, 2.121, 17.471], [0.253, 9.38, 18.944], [6.572, 0.025, 12.75], [0.137, 4.616, 12.394]]}, "structure_after_r2SCAN": {"cell_angstrom": [10.5, 10.5, 29.0], "elements": "Si O O O O Si Si O O O Si O Si O O Si Si O Si Si O O O O O O O Si O O Si O O O O O O O Si O Si Si O O Si O Si O O O O Si O O O O Si O O O Si O O Si O O Si O O Si Si Si O O O O Hf O O Hf Hf O O O O O Hf O O O O O Hf O O O Hf O O O O O O Hf O O Hf Hf Hf O O O O O Hf O O Hf Hf Hf O O Hf O O Hf O O O O Hf Hf O O Hf O Hf O Hf Hf O Hf Hf O Te O O O O O O Al Al Te Al O O O Al O O O Al Al O", "tags": "111110100100100011010101010011010011110010011010100100100001111001011011112111211211121112121122212211112122121221111112222221212122112222122222111111111111111111111", "positions_angstrom": [[9.159, 4.626, 11.665], [4.902, 6.926, 14.896], [2.626, 8.598, 10.88], [8.066, 9.686, 12.475], [1.681, 4.953, 17.88], [1.683, 9.349, 5.984], [9.101, 7.003, 9.63], [3.358, 4.165, 8.58], [4.925, 0.256, 5.742], [8.565, 8.464, 10.128], [9.61, 0.079, 6.169], [5.833, 0.377, 8.209], [2.648, 1.84, 12.588], [0.012, 7.313, 8.861], [5.95, 8.423, 5.412], [5.747, 9.278, 8.479], [8.019, 2.143, 10.074], [1.7, 2.705, 11.588], [7.364, 8.308, 6.257], [5.019, 1.702, 10.907], [2.105, 6.207, 7.828], [2.732, 4.858, 12.631], [8.967, 1.576, 5.991], [8.907, 3.342, 10.712], [4.511, 8.769, 7.533], [5.264, 8.627, 9.903], [7.072, 8.589, 7.84], [4.584, 9.181, 5.939], [8.64, 0.681, 10.51], [2.227, 0.265, 12.29], [1.116, 0.447, 8.289], [4.197, 2.21, 12.236], [8.209, 4.13, 6.681], [3.106, 8.949, 5.261], [6.886, 6.972, 13.209], [6.449, 2.425, 10.486], [5.536, 0.232, 11.32], [5.634, 9.283, 13.904], [8.014, 2.541, 6.913], [8.266, 6.064, 8.581], [5.477, 7.68, 13.552], [0.682, 6.831, 7.456], [0.907, 7.991, 6.378], [0.035, 9.417, 11.57], [5.541, 0.157, 15.032], [1.533, 2.036, 8.274], [8.956, 9.692, 11.13], [8.243, 2.182, 8.485], [1.559, 5.034, 10.238], [2.145, 10.183, 7.296], [6.48, 2.259, 6.505], [1.581, 9.797, 11.158], [10.131, 0.107, 7.726], [10.202, 5.732, 6.8], [7.702, 5.615, 15.231], [7.892, 6.78, 6.087], [8.597, 5.654, 7.031], [3.987, 2.076, 7.314], [8.492, 9.428, 5.849], [9.168, 6.064, 10.929], [1.546, 4.321, 11.712], [3.754, 6.464, 9.896], [5.609, 4.701, 13.793], [5.31, 1.259, 6.946], [0.48, 10.253, 5.29], [3.843, 1.85, 9.78], [3.064, 2.584, 8.512], [1.334, 0.039, 9.785], [4.538, 7.552, 12.243], [2.675, 5.5, 9.147], [4.061, 7.84, 10.696], [7.037, 5.408, 13.752], [-0.02, 2.616, 19.163], [9.835, 8.485, 15.358], [1.61, 9.159, 21.782], [8.49, 0.76, 17.699], [3.689, 5.044, 14.342], [3.484, 5.237, 19.743], [8.609, 9.159, 21.781], [3.284, 9.095, 18.412], [1.609, 1.342, 19.327], [3.36, 8.833, 23.595], [4.559, 7.653, 17.679], [1.278, 0.022, 15.647], [6.771, 2.608, 19.986], [1.606, 1.186, 21.581], [1.684, 6.441, 19.491], [5.044, 10.22, 18.272], [3.639, 3.961, 15.966], [5.109, 3.907, 21.781], [0.082, 7.836, 19.821], [8.61, 3.911, 21.784], [5.127, 6.622, 19.457], [6.242, 1.129, 13.958], [3.359, 1.14, 23.535], [-0.142, 6.392, 23.545], [3.361, 10.272, 22.064], [5.597, 5.381, 17.744], [6.86, 6.391, 23.54], [1.61, 3.911, 21.779], [10.185, 0.135, 19.933], [7.061, 0.106, 19.811], [3.295, 0.029, 19.962], [5.079, 1.367, 19.51], [-0.138, 3.581, 23.594], [3.329, 7.801, 19.895], [5.109, 7.686, 23.171], [-0.142, 10.274, 22.065], [7.004, 9.518, 17.966], [6.858, 3.581, 23.596], [-0.159, 5.312, 19.833], [-0.142, 8.834, 23.594], [8.607, 1.187, 21.584], [3.267, 2.505, 19.629], [3.451, 3.708, 17.905], [6.606, 10.414, 16.197], [6.965, 7.825, 16.629], [8.55, 1.706, 19.565], [8.662, 6.996, 19.585], [8.609, 7.687, 23.171], [8.61, 6.438, 21.587], [3.361, 6.391, 23.543], [5.109, 2.435, 23.17], [5.107, 1.186, 21.584], [-0.141, 1.141, 23.537], [10.038, 4.322, 17.905], [6.858, 8.832, 23.595], [8.978, 8.611, 18.093], [5.107, 6.434, 21.587], [6.792, 7.883, 19.405], [8.609, 2.436, 23.17], [1.608, 7.688, 23.174], [8.038, 4.594, 12.807], [6.782, 5.294, 19.96], [-0.14, 5.026, 22.072], [5.11, 9.157, 21.778], [3.36, 5.024, 22.069], [6.86, 1.14, 23.541], [8.768, 6.977, 16.207], [6.86, 5.023, 22.069], [1.608, 6.438, 21.59], [1.61, 2.436, 23.166], [6.861, 10.274, 22.067], [3.359, 3.582, 23.594], [-0.018, 9.984, 14.452], [-0.103, 5.765, 16.336], [8.599, 5.9, 17.965], [8.17, 3.372, 18.111], [1.801, 7.533, 17.743], [2.421, 6.333, 15.1], [9.117, 0.723, 14.915], [6.583, 3.98, 18.711], [1.557, 6.258, 16.528], [8.375, 1.978, 16.176], [2.546, 1.306, 15.671], [4.051, 0.379, 15.544], [9.996, 2.886, 16.37], [2.366, 2.146, 14.14], [5.572, 6.767, 16.555], [5.296, 2.838, 18.069], [1.452, 10.06, 18.261], [2.37, 2.0, 17.341], [-0.03, 9.277, 18.813], [6.524, -0.049, 12.696], [0.096, 4.553, 12.384]]}, "run_times": ["melt and quench of 2 cells with the learned potential PET-MAD, 64 runs (165 atoms): 1,908 to 4,987 s each on 4 vCPUs (AMD EPYC, Intel Xeon).", "r²SCAN relaxation, 128 runs (165 atoms): 108 to 736 s each on 16 vCPUs (AMD EPYC, Intel Xeon).", "HSE06 single point, 4 runs (165 atoms): 373 to 729 s each on 16 vCPUs (AMD EPYC, Intel Xeon)."]}